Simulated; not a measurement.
{"formula": "Ba2SnBi3", "space_group": "Pnma", "property": "plasma frequency and Fermi velocity", "method": {"name": "r²SCAN+rVV10", "program": "The DFT code and BoltzTraP2 26.3.1", "known_error": "In our tests on 28 metals, its plasma frequencies missed the measured ones by 13% in the median and were mostly too high, most of all in the magnets Fe and FeSn, at 1.7 and 2.6 times the measured."}, "notes": ["BoltzTraP2 interpolated the bands from 780 irreducible k-points. The sums over the Fermi surface are at 300 K, without spin–orbit coupling. The plasma frequency is Drude's, unscreened. All electrons are taken to have one mean free path λ, which isn't calculated. Correlations that make electrons heavier are left out."], "values": {"plasma_frequency_eV": 2.21, "rms_fermi_velocity_1e5_m_per_s": 4.57, "resistivity_times_mean_free_path_1e-16_ohm_m2": 48.8, "lowest_plasma_frequency_eV": 1.26, "highest_plasma_frequency_eV": 2.8, "resistivity_times_mean_free_path_along_best_axis_1e-16_ohm_m2": 32.0, "resistivity_times_mean_free_path_along_worst_axis_1e-16_ohm_m2": 118}, "structure": {"cell": {"a": 7.761, "b": 5.216, "c": 21.917}, "sites": [["Ba", "4c", 0.1752, 0.25, 0.2134], ["Ba", "4c", 0.192, 0.25, 0.4249], ["Sn", "4c", 0.4658, 0.25, 0.5648], ["Bi", "4c", 0.0391, 0.25, 0.651], ["Bi", "4c", 0.1418, 0.25, 0.8131], ["Bi", "4c", 0.2241, 0.25, 0.0489]], "relaxed_in": "r²SCAN+rVV10", "starting_structure": "a calculated one from the Alexandria database"}, "ground_state": {"method": "r²SCAN+rVV10", "program": "dft", "energy_above_hull_meV_per_atom": 43, "magnetic_order": "none"}, "notes_on_the_results": {"notes": ["The plasma frequency is 2.80 eV along b, 2.29 along a and 1.26 along c, with a root mean square of 2.21. On their own k-mesh, these sums have 0.33 states per eV and atom at the Fermi level.", "The resistivity times λ is 32.0 × 10⁻¹⁶ Ω m² along b, 45.9 along a and 118 along c, with a harmonic mean of 48.8.", "The remaining notes are on the crystal's structure and ground state.", "Spin–orbit coupling takes the ground state's density of states at the Fermi level from 0.32 to 0.40 per eV per atom."]}, "run_times": {"this_property": ["r²SCAN+rVV10 single point with band energies, 9 runs (24 atoms, 48 k-points): from 42 s (bands at 27 k-points) to 4.8 min (bands at 320 k-points) on 16 vCPUs (Intel Xeon), summing to 26 min.", "BoltzTraP2, band interpolation and Boltzmann transport, 5 runs (24 atoms, 7 bands): from 3 s (60 irreducible k-points) to 5 s (780 irreducible k-points) on 4 vCPUs (AMD EPYC), summing to 19 s.", "Together these used 7.1 vCPU-hours."]}}